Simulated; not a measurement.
{"formula": "RbNiPaS3", "space_group": "Cmcm", "property": "spin–orbit splittings at the band edges", "method": {"name": "r²SCAN with spin–orbit coupling", "program": "dft", "known_error": "In our tests on 11 semiconductors with no atom heavier than tellurium, r²SCAN's split-off energies were typically 5% under the measured ones (in Carrier and Wei, arXiv:cond-mat/0403409), while its gaps are usually too narrow, and its spin splittings have had only one test against measurement (Sakano et al., arXiv:1205.3005)."}, "notes": ["The bands, and so the gap, were made self-consistent with spin–orbit coupling, with no atom moved.", "The crystal has an inversion, which with time reversal keeps every level twofold, so no band's spins are split.", "Coordinates of k are in the reciprocal axes of the conventional cell.", "The remaining notes are on the crystal's structure and ground state.", "Few compounds of Pa have been made, so a missing competing phase is likelier than usual.", "With spin–orbit coupling a gap in r²SCAN is usually too narrow, so it needn't be nearer the real one than the gap without."], "values": {"r²SCAN_gap_without_the_coupling_eV": 0.65, "r²SCAN_gap_with_the_coupling_eV": 0.5, "valence_top_at": "zone-boundary point k = (0, 1, 0)", "conduction_bottom_at": "near k = (0.5, 0.33, 0)", "valence_spin_splitting_meV": 0, "valence_spin_splitting_coefficient_α_eV_Å": 0, "conduction_spin_splitting_meV": 0, "conduction_spin_splitting_coefficient_α_eV_Å": 0}, "structure": {"cell": {"a": 3.904, "b": 14.676, "c": 10.07}, "sites": [["Rb", "4c", 0, 0.2598, 0.25], ["Ni", "4c", 0, 0.5282, 0.25], ["Pa", "4a", 0, 0, 0], ["S", "4c", 0, 0.9433, 0.25], ["S", "8f", 0, 0.3826, 0.5676]], "relaxed_in": "r²SCAN", "starting_structure": "a calculated one from the Alexandria database"}, "ground_state": {"method": "r²SCAN", "program": "dft", "energy_above_hull_meV_per_atom": 0, "magnetic_order": "none"}, "notes_on_the_results": {"notes": ["Without the coupling, the valence edge at the zone-boundary point k = (0, 1, 0) has three levels within 201 meV. With it, the second pair of levels there lies 81 meV lower than the first, and the third 236 meV lower. The closest fit to one threefold level has a split-off energy of 107 meV. That doesn't count as a value, since without the coupling another level lies only 161 meV beyond them, and may be among those pairs.", "Without the coupling, the conduction edge isn't a threefold level that lies clear of the other bands, so it gets no split-off energy.", "The remaining notes are on the crystal's structure and ground state.", "At its size, the gap in r²SCAN is typically 20 to 40% too narrow, by our tests, and can be under half the real one."]}, "run_times": {"this_property": ["r²SCAN+SOC single point with band energies (12 atoms, 81 k-points, with a search for the band edges over many further k-points): 38 s on 16 vCPUs (Intel Xeon)."]}}